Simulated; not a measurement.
{"formula": "CrAsO4", "space_group": "Imma", "property": "band gap", "method": {"name": "HSE06, without phonons or spin–orbit coupling", "program": "dft", "known_error": "In our tests on 44 magnetic insulators of 3d metals, HSE06 missed the measured gap, mostly an edge of absorption, by 0.7 eV on average, and was usually too wide."}, "notes": ["The least direct gap is taken within one spin.", "HSE06's band edges were sought on its k-mesh, at points where the ground state's bands lie at or near their edges, and where its own levels pointed to a narrower gap. So a place that symmetry doesn't fix is usually taken from those bands, and is only rough.", "Excitations within a partly filled d shell can absorb light far below this gap.", "Coordinates of k are in the reciprocal axes of the conventional cell.", "The remaining notes are on the crystal's structure and ground state.", "A real form can lie above another if it is made at high pressure or temperature. DFT can also misrank two forms, as r²SCAN puts rutile above anatase, and hcp Co above bcc.", "r²SCAN+U can choose the wrong magnetic order, or give one to a crystal that really has none."], "caution": "The crystal's structure or ground state is in some doubt; see the notes after the results.", "values": {"band_gap_eV": 4.47, "gap_type": "indirect, but nearly direct", "valence_top_at": "near k = (0.72, 0, 0.34)", "conduction_bottom_at": "near k = (0, 0, 0.52)", "least_direct_gap_eV": 4.49, "least_direct_gap_at": "near k = (0, 1, 0.33)", "sizes_of_the_largest_moments_within_atomic_spheres_μB": {"Cr": 2.46}}, "structure": {"cell": {"a": 10.622, "b": 13.338, "c": 6.499}, "sites": [["Cr", "4a", 0, 0, 0], ["Cr", "8g", 0.25, 0.1357, 0.25], ["As", "4e", 0, 0.25, 0.061], ["As", "8g", 0.25, 0.5742, 0.25], ["O", "8h", 0, 0.144, 0.9248], ["O", "8i", 0.1287, 0.25, 0.2199], ["O", "16j", 0.1357, 0.0184, 0.2078], ["O", "16j", 0.2146, 0.1414, 0.5452]], "relaxed_in": "r²SCAN+U (U = 1 eV on Cr)", "starting_structure": "a calculated one from the Materials Project"}, "ground_state": {"method": "r²SCAN+U", "program": "dft", "energy_above_hull_meV_per_atom": 17, "band_gap_eV": 2.92, "magnetic_order": "ferrimagnetic", "kind_of_order_is_decided_in_this_method": false}, "notes_on_the_results": {"notes": ["At their nearest, the two edges' k-points lie 0.22 Å⁻¹ apart.", "Both edges belong to the majority spin.", "The remaining notes are on the crystal's structure and ground state.", "The crystal lies 17 meV per atom above another structure of this formula, one from our own calculations in space group Pbcn.", "The magnetic order is undecided, since the lowest states are too close to rank with confidence.", "The gap depends on the order: in r²SCAN+U and on the same k-points, another state, with opposed spins and no net moment, has a gap that is 0.16 eV narrower."]}, "run_times": {"this_property": ["HSE06 single point with band energies (36 atoms, 24 k-points, bands at 4 k-points, spin-polarised): 90 s on 32 vCPUs (AMD EPYC)."]}}